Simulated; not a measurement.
{"formula": "Li6CoCl8", "space_group": "Fm-3m", "property": "electronic permittivity and Born charges", "method": {"name": "HSE06 perturbation theory, with the ions held, on the structure from r²SCAN+U (U = 2.3 eV on Co), in its magnetic order and averaged over that order's domains", "program": "dft", "known_error": "In our tests of HSE06 on 15 magnetic insulators, beside four in which it gave no value or didn't finish, the electronic permittivity was typically 6% from the measured one, and no crystal's mean error was much over 10%, except in two compounds of Eu, whose values were 20 and 51% too high."}, "notes": ["The indices and the reflectance, at normal incidence, hold well below the gap and above the vibrations, and the polarisability is by Clausius and Mossotti's relation.", "Tensors have x along a and y in the plane of a and b, and a Born tensor is that of the atom at its site's listed position, with a row for each direction of the field. An element's sites are numbered in the structure's order.", "The structure's stability wasn't tested in HSE06.", "The remaining notes are on the crystal's structure and ground state.", "In our tests on five chlorides and bromides, the gap in r²SCAN with a U was up to 1.5 eV too narrow.", "r²SCAN+U can choose the wrong magnetic order, or give one to a crystal that really has none."], "caution": "Some of these results are doubtful; see the notes after them.", "structure": {"cell": {"a": 10.231}, "sites": [["Li", "24d", 0, 0.25, 0.25], ["Co", "4a", 0, 0, 0], ["Cl", "8c", 0.25, 0.25, 0.25], ["Cl", "24e", 0.2402, 0, 0]], "relaxed_in": "r²SCAN+U (U = 2.3 eV on Co)", "starting_structure": "a measured one from the Crystallography Open Database"}, "values": {"electronic_permittivity": 2.91, "refractive_index": 1.71, "principal_refractive_indices": [1.705, 1.705, 1.705], "birefringence": 0.0, "reflectance_below_the_gap": 0.068, "electronic_polarisability_Å3_per_formula_unit": 24.8, "electronic_permittivity_tensor": [[2.91, 0, 0], [0, 2.91, 0], [0, 0, 2.91]], "born_charges_e": [{"site": "Li", "mean": 1.19, "tensor": [[1.19, 0, 0], [0, 1.19, 0.23], [0, 0.23, 1.19]]}, {"site": "Co", "mean": 1.93}, {"site": "Cl1", "mean": -1.18}, {"site": "Cl2", "mean": -1.12, "tensor": [[-1.17, 0, 0], [0, -1.09, 0], [0, 0, -1.09]]}]}, "ground_state": {"method": "r²SCAN+U", "program": "dft", "energy_above_hull_meV_per_atom": 0, "magnetic_order": "antiferromagnetic"}, "notes_on_the_results": {"notes": ["Those differ slightly, which adds to the error of any difference between the runs, and can by itself fail a check.", "The field's k-mesh was a little too coarse. So HSE06's response is corrected by half of the change that PBEsol+U shows from that mesh to a converged one, since HSE06's electronic permittivity changed by about that share in our tests. Uncorrected, the mean electronic permittivity is 2.88.", "The remaining notes are on the crystal's structure and ground state.", "The spins lie 7.2 Å or more apart and hardly couple, so they would be paramagnetic at all but the lowest temperatures."]}, "run_times": {"this_property": ["HSE06 single point (30 atoms, 4 k-points, spin-polarised): 3.8 min on 16 vCPUs (AMD EPYC).", "HSE06 DFPT permittivity and Born charges with their ground state (30 atoms, 4 k-points, spin-polarised): 17 min on 32 vCPUs (AMD EPYC).", "PBEsol+U single point, 2 runs (30 atoms, 24 k-points, spin-polarised): 19 to 20 s each on 4 vCPUs (AMD EPYC).", "PBEsol+U single point (30 atoms, 72 k-points, spin-polarised): 12 s on 16 vCPUs (AMD EPYC).", "PBEsol+U search for the lowest filling of the orbitals (30 atoms, 4 k-points, spin-polarised, light settings): 78 s on 4 vCPUs (AMD EPYC).", "PBEsol+U single point with band energies, 2 runs (30 atoms, 72 k-points, spin-polarised): 17 s (bands at 5 k-points) and 30 s (bands at 53 k-points) on 16 vCPUs (AMD EPYC).", "PBEsol+U DFPT permittivity and Born charges with their ground state (30 atoms, 4 k-points, spin-polarised): 47 s on 16 vCPUs (AMD EPYC).", "PBEsol+U DFPT permittivity and Born charges with their ground state (30 atoms, 36 k-points, further k-points of its own for the field's response, spin-polarised): 2.5 min on 16 vCPUs (AMD EPYC).", "Together these used 11 vCPU-hours."]}}